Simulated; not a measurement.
{"formula": "Ba2Fe2OS2F2", "space_group": "I4/mmm", "property": "infrared spectrum", "method": {"name": "r²SCAN, from the harmonic vibrations at Γ and the Born charges, with those charges from Berry phases, and with the electronic permittivity in HSE06", "program": "dft", "known_error": "In our tests of r²SCAN on 200 measured infrared and Raman lines of 41 crystals, half of the frequencies were within 1.6% and nine in ten within 7%, soft ones worst, but no intensity was compared with a measurement; none of those tests was on a magnet."}, "notes": ["In our tests HSE06's electronic permittivity was 5% below the measured one in MnO, and 7 to 25% below PBEsol+U's in four oxides.", "By symmetry, the optical modes are 2A1g + B1g + 3Eg, seen in Raman spectra alone; 4A2u + 5Eu, seen in infrared spectra alone; and B2u, seen in neither.", "Only a few kinds of bond are examined in naming a mode's motion, so it may also stretch others.", "The magnetic order has less symmetry than the atoms, and the modes are averaged over its domains, so any splitting that it causes is left out.", "The lines are at their harmonic, transverse frequencies. Stability away from Γ wasn't calculated. Intensities are areas, averaged over directions and for a mole of the formula as it's written. A relative one has the largest as 100, and is null where symmetry forbids the line. Brackets give the direction of the field that is absorbed. Only the main shares of the kinetic energy are given.", "The remaining notes are on the crystal's structure and ground state.", "r²SCAN can choose the wrong magnetic order, or give one to a crystal that really has none.", "r²SCAN puts the magnetic metals Cr, Fe and Co too low in energy beside many of their compounds, so this crystal's energy above the hull may be too high."], "caution": "The crystal's structure or ground state is in some doubt; see the notes after the results.", "values": {"infrared_active_lines": 9, "strongest_line_cm-1": 402, "its_intensity_km_per_mol": 1226, "total_intensity_km_per_mol": 4205, "highest_polar_longitudinal_frequency_cm-1": 475, "lines": [{"frequency_cm-1": 74, "symmetry": "Eu (⊥ c)", "relative_intensity": 1, "raman_active": false, "kinetic_energy": "Fe 61%, Ba 29%"}, {"frequency_cm-1": 83, "symmetry": "Eg", "relative_intensity": null, "raman_active": true, "kinetic_energy": "Ba 94%"}, {"frequency_cm-1": 96, "symmetry": "A2u (∥ c)", "relative_intensity": 10, "raman_active": false, "kinetic_energy": "Ba 38%, Fe 33%"}, {"frequency_cm-1": 100, "symmetry": "B2u", "relative_intensity": null, "raman_active": false, "kinetic_energy": "Fe 100%"}, {"frequency_cm-1": 149, "symmetry": "A1g", "relative_intensity": null, "raman_active": true, "kinetic_energy": "Ba 97%"}, {"frequency_cm-1": 153, "symmetry": "Eu (⊥ c)", "relative_intensity": 66, "raman_active": false, "kinetic_energy": "Fe 64%, S 26%"}, {"frequency_cm-1": 182, "symmetry": "Eg", "relative_intensity": null, "raman_active": true, "kinetic_energy": "S 96%"}, {"frequency_cm-1": 191, "symmetry": "Eu (⊥ c)", "relative_intensity": 58, "raman_active": false, "kinetic_energy": "S 53%, Fe 45%"}, {"frequency_cm-1": 202, "symmetry": "A2u (∥ c)", "relative_intensity": 40, "raman_active": false, "kinetic_energy": "S 51%, Fe 29%, F 18%"}, {"frequency_cm-1": 210, "symmetry": "Eu (⊥ c)", "relative_intensity": 42, "raman_active": false, "kinetic_energy": "F 88%"}, {"frequency_cm-1": 215, "symmetry": "B1g", "relative_intensity": null, "raman_active": true, "kinetic_energy": "F 100%"}, {"frequency_cm-1": 265, "symmetry": "A2u (∥ c)", "relative_intensity": 13, "raman_active": false, "kinetic_energy": "O 62%, F 18%"}, {"frequency_cm-1": 280, "symmetry": "Eg", "relative_intensity": null, "raman_active": true, "kinetic_energy": "F 98%"}, {"frequency_cm-1": 280, "symmetry": "A1g", "relative_intensity": null, "raman_active": true, "kinetic_energy": "S 97%"}, {"frequency_cm-1": 324, "symmetry": "A2u (∥ c)", "relative_intensity": 13, "raman_active": false, "kinetic_energy": "F 56%, O 20%"}, {"frequency_cm-1": 402, "symmetry": "Eu (⊥ c)", "relative_intensity": 100, "raman_active": false, "kinetic_energy": "O 88%", "motion": "stretches Fe–O"}]}, "structure": {"cell": {"a": 4.106, "c": 19.222}, "sites": [["Ba", "4e", 0, 0, 0.1659], ["Fe", "4c", 0, 0.5, 0], ["O", "2a", 0, 0, 0], ["S", "4e", 0, 0, 0.4147], ["F", "4d", 0, 0.5, 0.25]], "relaxed_in": "r²SCAN", "starting_structure": "a measured one from the Crystallography Open Database"}, "ground_state": {"method": "r²SCAN", "program": "dft", "energy_above_hull_meV_per_atom": 39, "magnetic_order": "antiferromagnetic"}, "notes_on_the_results": {"notes": ["The Born charges, as means over directions and each element's atoms, are 2.93 for Ba, 2.09 for Fe, −2.70 for O, −1.99 for S and −1.67 for F. A line's dipole needn't follow from the mean Born charges, since their principal values run from 0.78 to 2.87 for Fe, from −3.58 to −0.96 for O, from −2.25 to −1.47 for S and from −2.32 to −1.34 for F.", "The remaining notes are on the crystal's structure and ground state.", "Without a U, the gap in r²SCAN of a compound with moments on an open d shell can be several times too narrow."]}, "run_times": {"this_property": ["r²SCAN finite-difference Γ-point phonons with their ground state (36 atoms, 75 k-points, spin-polarised): 62 min on 16 vCPUs (AMD EPYC).", "r²SCAN single point with Berry-phase polarisation, 35 runs (36 atoms, 100 k-points, spin-polarised): 61 s to 3.5 min each on 16 vCPUs (AMD EPYC), summing to 81 min.", "HSE06 single point (36 atoms, 18 k-points, spin-polarised): 2.2 min on 16 vCPUs (AMD EPYC).", "HSE06 DFPT permittivity and Born charges with their ground state (36 atoms, 18 k-points, further k-points of its own for the field's response, spin-polarised): 12 min on 32 vCPUs (AMD EPYC).", "Together these used 45 vCPU-hours."]}}